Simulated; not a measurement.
{"formula": "MnPtAuZn", "space_group": "I-4m2", "property": "Mössbauer parameters", "of": {"nucleus": "197Au"}, "method": {"name": "r²SCAN", "program": "dft", "known_error": "Those of linear gold(I) were 11 to 38% too small, and those of square-planar gold(III) up to 1.9 mm/s off, most of all where the measured one is near zero. These runs use the DFT code's usual PAW data, as the ground state did."}, "notes": ["The hyperfine field rests on the calculated magnetic order, leaves out its orbital and dipolar parts, which can be as large, and isn't given as a value. It has hardly been tested at this nucleus, and may be several times off.", "Spin–orbit coupling is left out, which can move the gradients at and beside Pt and Au. In our tests it moved some heavy elements' by next to nothing, and Bi's in Bi₂Se₃ by over half.", "The gradients are those of the magnetic state, whose order, uneven filling of the orbitals or slight distortion can give a site a gradient or an asymmetry that the structure's symmetry forbids.", "The line was fitted to shifts from −1.47 to +2.45 mm/s, so one outside that range may be further off.", "The remaining notes are on the crystal's structure and ground state.", "r²SCAN can give a metal moments that are too large, or that the real one lacks, and can choose the wrong order."], "structure": {"cell": {"a": 4.644, "c": 5.663}, "sites": [["Mn", "2a", 0, 0, 0], ["Pt", "2c", 0, 0.5, 0.25], ["Au", "2d", 0, 0.5, 0.75], ["Zn", "2b", 0, 0, 0.5]], "relaxed_in": "r²SCAN", "starting_structure": "a calculated one from the Alexandria database"}, "values": {"sites": {"Au": {"isomer_shift_mm_per_s": null, "quadrupole_splitting_mm_per_s": -1.55, "Vzz_1e21_V_per_m2": -14.5, "asymmetry": 0.15, "Vzz_axis": "along c (towards a neighbouring Pt)", "contact_hyperfine_field_T": null}}}, "ground_state": {"method": "r²SCAN", "program": "dft", "energy_above_hull_meV_per_atom": 46, "magnetic_order": "antiferromagnetic"}, "notes_on_the_results": {"notes": ["The parameters are for atoms at rest. Velocities are for the γ ray of 77.3 keV. The splitting has the sign of eQVzz, for the ground level's tabulated quadrupole moment Q of +547 mb (Stone, IAEA, INDC(NDS)-0833, 2021).", "At Au the isomer shift comes out as +2.51 mm/s.", "At Au the calculation gives a contact hyperfine field of zero.", "By Löwdin's projections in the DFT code, Au's d orbitals hold 9.71 electrons, and dxy + dx²−y² − (dxz + dyz)/2 − dz² is +0.04, with z along the axis of Vzz. These counts move charge from anions to cations, so they compare only between sites with like neighbours, and to about 0.03 electron. A positive imbalance makes Vzz more positive, but uneven p orbitals, which aren't counted, often outweigh it.", "The isomer shift is against a source in Pt, from the density at the nucleus by a straight line that is fitted to the measured shifts of 12 sites. It misses those by nearly a fifth of their range, so the shift isn't given as a value.", "The remaining notes are on the crystal's structure and ground state.", "The crystal's relaxation began in space group F-43m with 4 atoms in the primitive cell, and didn't keep that symmetry."]}, "run_times": {"this_property": ["r²SCAN single point with electric field gradients (16 atoms, 800 k-points, spin-polarised): 3.1 min on 16 vCPUs (Intel Xeon).", "r²SCAN single point with electric field gradients on a coarser k-mesh as a check (16 atoms, 432 k-points, spin-polarised): 3.4 min on 4 vCPUs (Intel Xeon).", "r²SCAN single point (16 atoms, 864 k-points, spin-polarised): 60 s on 16 vCPUs (Intel Xeon).", "Together these used 79 vCPU-minutes."]}}